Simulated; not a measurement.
{"formula": "BaSrTaN3", "space_group": "C2/c", "property": "refractive index and optical absorption", "method": {"name": "r²SCAN by independent particles, moved to HSE06's gap, without excitons, local fields, phonons or spin–orbit coupling", "program": "dft", "known_error": "In our tests on 54 crystals with direct gaps over 1.2 eV, it missed the refractive index measured below the gap by 3% on average, while Abbe numbers were about a quarter too high, and absorption near the edge was often only half the measured."}, "notes": ["The onsets share the error of HSE06's gap. In our tests on 150 semiconductors to which it gave 1 to 4 eV, HSE06 missed the measured gap by 0.3 eV on average, and was up to about 1 eV too narrow in ionic ones.", "Coordinates of k are in the reciprocal axes of the conventional cell.", "The remaining notes are on the crystal's structure and ground state.", "The gap in r²SCAN is typically 20 to 30% too narrow, by our tests."], "values": {"refractive_index_at_long_wavelengths": 2.49, "electronic_permittivity": 6.19, "refractive_index_at_589_nm": 2.67, "refractive_index_at_589_nm_by_polarisation": {"nearly perpendicular to the bc plane": 2.57, "along b": 2.63, "at 8° from c": 2.81}, "birefringence_at_long_wavelengths": 0.165, "birefringence_at_589_nm": 0.235, "abbe_number": null, "onset_of_direct_absorption_at_1_per_μm_eV": 2.87, "onset_above_band_gap_eV": 0.58, "onset_of_direct_absorption_at_10_per_μm_eV": 3.05, "direct_absorption_at_589_nm_per_μm": 0, "efficiency_of_an_ideal_solar_cell_0.5_μm_thick_by_direct_absorption_percent": 5.1}, "structure": {"cell": {"a": 6.156, "b": 12.045, "c": 5.786, "beta": 101.03}, "sites": [["Ba", "4e", 0, 0.2472, 0.25], ["Sr", "4e", 0, 0.5787, 0.25], ["Ta", "4e", 0, 0.9491, 0.25], ["N", "4e", 0, 0.7885, 0.25], ["N", "8f", 0.2099, 0.0374, 0.4932]], "relaxed_in": "r²SCAN", "starting_structure": "a calculated one from the Alexandria database"}, "ground_state": {"method": "r²SCAN", "program": "dft", "energy_above_hull_meV_per_atom": 56, "magnetic_order": "none"}, "notes_on_the_results": {"notes": ["Every transition is moved up by 0.64 eV, which makes the least direct gap 2.29 eV, as in HSE06. That is also its band gap.", "The transition across r²SCAN's least direct gap, at the zone-boundary point k = (0, 1, 0), is forbidden or nearly so: its Kane energy 2|p|²/m is under 0.01 eV. The first transition at that point whose mean Kane energy is 1 eV or more lies 0.81 eV higher.", "Direct absorption that is under 1 per μm, but can still matter in a thick piece, begins at the least direct gap of 2.29 eV.", "Some polarisation reaches 1 per μm at 2.85 eV, and at 3.26 eV all of them do, a spread of 0.41 eV. The first polarisation lies nearly perpendicular to the ab plane and the last along b, 90° apart.", "Up to 9 eV, the mean ε₂, smoothed by 0.1 eV, has peaks of 5.1 at 3.9 eV, 6.6 at 6.4 eV and 6.6 at 7.5 eV.", "The mean index rises by 0.1923 from 656 to 486 nm, for an Abbe number of 8.7, which doesn't count, since the crystal absorbs at or near those wavelengths.", "Sunlight (AM1.5G) offers 9.2 mA/cm² above the band gap of 2.29 eV, of which a film 500 nm thick on a mirror, with no reflection at its front, absorbs 2.9. With only the radiative loss of a perfect absorber with that gap, a film's efficiency would be 5.1%."]}, "run_times": {"this_property": ["HSE06 single point with band energies (12 atoms, 45 k-points, bands at 4 k-points): 21 s on 16 vCPUs (AMD EPYC).", "r²SCAN single point with independent-particle optics, 2 runs (12 atoms, 90 k-points): 21 s (1 k-point for the optics, 49 empty bands) and 5.1 min (73 empty bands, k·p interpolation between the k-points) on 4 vCPUs (AMD EPYC).", "Together these used 27 vCPU-minutes."]}}